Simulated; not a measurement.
{"step": "CC(O)CHC(C)O* → CHC(C)O* + CCO*", "face": "Rh(211)", "about": "Part of a network of reactions for the thermal atomic layer deposition of Rh on itself. The slab was cut from the crystal at rev-vdW-DF2's lattice (a = 3.811 Å), and is 8.4 Å thick, with its lowest 50% of atoms held. It has (111) terraces three atoms wide, between (100) steps. In rev-vdW-DF2's tests of this slab with Cl, CO and an adatom, a finer k-mesh than the energies' moved an energy of adsorption by up to 0.02 eV (1.3%), a wider cell (where the site was the same) by 0.006 eV (0.4%), and more held layers by 0.03 eV (1.7%), where the percentages are of those energies' mean size. The clean slab has no moment in rev-vdW-DF2, but r²SCAN+rVV10 has a magnetic state that is 2 meV an atom lower, which isn't used.", "method": "Plane-wave PAW DFT in our DFT code. rev-vdW-DF2 made the structures and vibrations, from starts that learned potentials proposed, and r²SCAN+rVV10, optB88-vdW and RPBE are single points on those structures. optB88-vdW is close kin to rev-vdW-DF2, so their agreement shows little, and RPBE has no dispersion, so it binds large fragments too weakly. A star marks what is adsorbed. Each fragment is alone in its cell on a clean face, where a film that grows is crowded and rough. Energies are electronic, with no zero-point energy unless they say so. The slab is Rh72, with its lowest 36 atoms held, in a cell of 1.07 nm² by 25 Å, with a dipole correction. Its k-mesh is 2×2 shifted for structures and 3×3 for energies, which are extrapolated from a Gaussian smearing of 0.2 eV. Each energy had a search for lower electronic states. rev-vdW-DF2's also tested for a magnet, and the other methods have spin only where it found one. Wavenumbers are with the slab held still, so by the reduced mass the stretch of a bond to one of its atoms is too low, by up to about half where that atom is much the lighter. Reactants and products are each at their lowest found, and apart, from runs that aren't among those timed here. Atoms count as bonded within 1.22 times the sum of their covalent radii plus 0.1 Å, and hollows of different stacking aren't told apart.", "search": "The learned potential PET-MAD began 18 scans and 40 guesses with the bonds half made, and refined the lowest, which it also tried at 24 other places. Another learned potential climbed from 32 copies of the lowest tops. DFT tried 1 of the lowest paths, and a lower one may exist. Moves between sites and conformers are taken to be faster than the step. One calculator jumped between all these structures, which is the likely cause of any warning on its trajectory's energy.", "known_errors": ["Against 15 barriers of small molecules on Ru, Rh, Ir and NiAl, derived from measurements (three are those of functionals that match molecular beams, one of them RPBE), the mean absolute error was 0.41 eV (46% of the mean size) in rev-vdW-DF2, 0.50 (55%) in r²SCAN+rVV10, 0.35 (39%) in optB88-vdW and 0.16 (18%) in RPBE. On average rev-vdW-DF2 put the 7 from the gas 0.56 eV (77%) too low, the 5 splittings on the surface 0.29 eV (31%) too low and the 3 recombinations 0.28 eV (22%) too high. In rev-vdW-DF2, 29 differences between them of over 0.2 eV (0.87 on average) were 58% off, and 86% had the right sign. So rev-vdW-DF2 missed our pass mark (0.2 eV and 25%, with differences under 50% off and 85% right in sign). RPBE met it. Trends between faces are barely tested. No measured case had a halogen, a precursor or a large ligand, or was on Mo or a silicide.", "A random 162 steps were searched again on PET-MAD alone, about three times as hard and from another seed. In rev-vdW-DF2 its top was over 0.1 eV lower (about 14% of a typical barrier) in 24, and that much higher in 11. Only 10 of the lower ones were converged saddles that lead to the products, and those were at most 0.5 eV lower.", "As a test of the program alone, VASP made r²SCAN+rVV10 single points on the same structures for 1099 steps of smaller fragments without spin. Its barriers differed from our DFT code's by a mean 0.004 eV (0.6% of their mean size), and by at most 0.03."], "outcome": "The top is a saddle that was converged on DFT's forces, with a negative curvature along its mode. DFT relaxations from its two sides gave the structures before and after it. Those could stop at 0.05 eV/Å, so either may be a shelf and no true minimum.", "top_above_the_reactants_eV": {"rev-vdW-DF2": 1.38, "r²SCAN+rVV10": 1.6, "optB88-vdW": 1.29, "RPBE": 1.0, "range": "0.60 eV, 46% of their mean size (0.31 eV without RPBE)"}, "reaction_energy_eV": {"rev-vdW-DF2": 0.15, "r²SCAN+rVV10": 0.2, "optB88-vdW": 0.11, "RPBE": -0.28, "range": "0.48 eV, 259% of their mean size (0.09 eV without RPBE)", "signs": "differ, but only by RPBE's"}, "rates": {"about": "By transition-state theory, at kT/h over the highest in free energy of the top and the two sides, with no tunnelling, diffusion or count of equivalent paths. Where two fragments meet, a constant is per site, and is to be multiplied by both coverages. The adsorbate's atoms vibrate harmonically on a rigid slab, with imaginary modes and those under 50 cm⁻¹ raised to that, which understates the entropy of what is loosely bound.", "°C": [200, 300, 400], "forward": {"rev-vdW-DF2_zero_point_change_to_the_top_eV": -0.09, "rev-vdW-DF2_prefactor_over_the_top_at_300_°C_per_s": "1.0e+14", "log10_rate_constant_per_s": {"rev-vdW-DF2": [0.2, 2.7, 4.5], "r²SCAN+rVV10": [-2.2, 0.8, 2.8], "optB88-vdW": [1.1, 3.5, 5.1], "RPBE": [4.3, 6.1, 7.3], "range": [6.5, 5.3, 4.5], "range_without_RPBE": [3.3, 2.7, 2.3]}}, "backward": {"rev-vdW-DF2_zero_point_change_to_the_top_eV": 0.01, "rev-vdW-DF2_prefactor_over_the_top_at_300_°C_per_s": "2.3e+12", "log10_rate_constant_per_s": {"rev-vdW-DF2": [-0.9, 1.4, 3.1], "r²SCAN+rVV10": [-2.7, -0.1, 1.8], "optB88-vdW": [-0.3, 1.9, 3.5], "RPBE": [-1.4, 1.0, 2.7], "range": [2.4, 2.0, 1.7], "range_without_RPBE": [2.4, 2.0, 1.7]}}}, "in_rev-vdW-DF2": {"apart": {"CC(O)CHC(C)O*": "C to 3 Rh (×2); C to 2 Rh (×2); O to 1 Rh (×2); C to 1 Rh", "CHC(C)O*": "C to 3 Rh; C to 2 Rh", "CCO*": "C to 3 Rh; C to 2 Rh"}, "along_the_path": {"before": {"eV_against_the_top_on_the_structures_mesh": -0.88, "parting_C2–C4_Å": 1.47, "bonded": "C to 3 Rh (×2); C to 1 Rh (×2); O to 1 Rh (×2); C to 2 Rh"}, "top": {"eV_against_the_top_on_the_structures_mesh": 0.0, "parting_C2–C4_Å": 1.95, "bonded": "C to 3 Rh (×2); C to 1 Rh; C to 2 Rh"}, "after": {"eV_against_the_top_on_the_structures_mesh": -0.26, "parting_C2–C4_Å": 2.55, "bonded": "C to 3 Rh (×2); C to 1 Rh; C to 2 Rh"}}, "at_the_top": {"bonds_to_the_slab_Å": {"C1–Rh(s)": [1.99, 1.99, 2.02], "C2–Rh(s)": [2.22], "C4–Rh(s)": [2.08, 2.18], "C7–Rh(s)": [1.97, 1.99, 2.0]}, "own_bonds_Å": {"C1–C2": 1.48, "C2–O3": 1.21, "C4–H5": 1.1, "C4–C6": 1.53, "C6–C7": 1.49, "C6–O8": 1.22}, "bader_charge_e": -1.03, "bader_charges_e": {"C1": -0.31, "C2": 0.91, "O3": -1.04, "C4": -0.29, "H5": 0.09, "C6": 0.98, "C7": -0.33, "O8": -1.05}, "work_function_eV": {"clean": 5.15, "with_it": 5.87}, "d_band_centre_of_the_bonded_atoms_when_clean_eV": -1.79, "largest_move_of_a_slab_atom_Å": 0.3, "wavenumbers_cm-1": "299i 76 102 161 205 271 298 360 397 443 464 537 594 607 629 666 826 898 960 1012 1119 1592 1643 2941", "structure_Å": "C1 0.00 0.00 0.24; C2 -0.64 -0.82 1.29; O3 -0.21 -1.26 2.33; C4 -2.56 -0.48 1.37; H5 -2.78 -0.90 2.37; C6 -2.53 1.04 1.48; C7 -2.16 1.80 0.25; O8 -2.84 1.58 2.53; Rh(s) -0.66 -0.71 -1.49; Rh(s) -0.32 1.84 -0.53; Rh(s) 1.80 0.13 -0.60; Rh(s) -1.96 -2.20 0.16; Rh(s) -4.17 -0.71 0.06; Rh(s) -2.81 1.01 -1.44; Rh(s) -2.45 3.59 -0.57"}}, "run_times": ["a search for a fragment's poses with the learned potential PET-MAD (80 atoms): 819 s on 16 vCPUs (AMD EPYC).", "a search for a step's saddles with the learned potential PET-MAD (80 atoms): 1,063 s on 16 vCPUs (Intel Xeon).", "rev-vdW-DF2 search for a saddle and its ends in our DFT code, with the learned potential PET-MAD choosing the steps (80 atoms): 496 s on 16 vCPUs (AMD EPYC).", "rev-vdW-DF2 relaxation of a slab in our DFT code (72 atoms): 34 s on 16 vCPUs (AMD EPYC).", "rev-vdW-DF2 single point on a slab in our DFT code, with a search for lower electronic states, 3 runs (72 to 80 atoms): 25 to 363 s each on 16 vCPUs (AMD EPYC).", "r²SCAN+rVV10 single point on a slab in our DFT code, with a search for lower electronic states, 2 runs (72 to 80 atoms): 122 to 181 s each on 16 vCPUs (AMD EPYC).", "optB88-vdW single point on a slab in our DFT code, with a search for lower electronic states, 2 runs (72 to 80 atoms): 38 to 140 s each on 16 vCPUs (AMD EPYC, Intel Xeon).", "RPBE single point on a slab in our DFT code, with a search for lower electronic states, 2 runs (72 to 80 atoms): 29 to 44 s each on 16 vCPUs (AMD EPYC).", "searches for saddles and their ends with a learned potential, and not DFT (80 atoms): 11 s on one shared H100.", "rev-vdW-DF2 force constants of an adsorbate by finite differences in our DFT code, 2 runs (80 atoms): 576 to 1,745 s each on 16 vCPUs (Intel Xeon)."]}